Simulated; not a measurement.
{"formula": "LaInO3", "space_group": "P2_1/m", "property": "orbital make-up of the electronic states", "method": {"name": "r²SCAN, with Löwdin's projections of the states", "program": "our DFT code", "known_error": "In our tests on 61 crystals, our DFT code and VASP agreed within 0.05 eV on a centre and 1 point on a share nine times in ten, but another choice of orbitals often changes a share by 10 to 60% of itself, and typically moves a centre by 0.1 eV, or by 0.3 for an early metal's d and 0.7 for a metal's p."}, "notes": ["Our DFT code projects the states on free atoms' orbitals, made orthogonal by Löwdin's method, and our own script averages over energy, so counts and shares are approximate.", "A shell's centre is the mean energy of the middle 80% of its filled states, over all its element's atoms, and its marks are the means around their 10% and 90% points. Its count includes its share of the bonds, so a formally empty shell has one too.", "What a shell has below the lowest energy that is counted, as in the 2s bands of N, O and F, is left out, so its count can be short.", "Energies are from the valence-band top, and states are counted down to −12 eV, or −17 for In 5s. A shell may have gaps between its marks, so its centre is a mean and needn't be a level. Weight in a distant band can pull a mark far out, and the centre too.", "The shares of the highest filled and the lowest empty state are means over any states that are degenerate with them. Those within 0.3 eV can differ, since a flatter band nearby can outweigh that state.", "The d shell of La is wide enough to take in part of the neighbours' states, so its weight in the filled states can be too high.", "The f shell of La is empty in the free atom, so its count is mixed in from other states, and its weight in the filled states depends much on the projection.", "These states are calculated without spin–orbit coupling, which would split In 5p.", "The remaining notes are on the crystal's structure and ground state.", "The gap in r²SCAN is typically 20 to 30% too narrow, by our tests."], "caution": "Some of these results are doubtful; see the notes after them.", "structure": {"cell": {"a": 6.135, "b": 4.114, "c": 6.7, "beta": 105.23}, "sites": [["La", "2e", 0.0231, 0.25, 0.2475], ["In", "2e", 0.4919, 0.25, 0.6941], ["O", "2e", 0.1468, 0.25, 0.6531], ["O", "2e", 0.4504, 0.25, 0.3567], ["O", "2e", 0.8125, 0.25, 0.9005]], "relaxed_in": "r²SCAN", "starting_structure": "a calculated one from the Alexandria database"}, "values": {"filled_shells": {"La 5d": {"electrons_per_atom": 1.1, "centre_eV": -1.96, "lower_mark_eV": -3.6, "upper_mark_eV": -0.8}, "La 4f": {"electrons_per_atom": 0.2, "centre_eV": -1.08, "lower_mark_eV": -2.8, "upper_mark_eV": -0.4}, "In 5s": {"electrons_per_atom": 0.6, "centre_eV": -4.43, "lower_mark_eV": -5.6, "upper_mark_eV": -2.6}, "In 5p": {"electrons_per_atom": 0.7, "centre_eV": -2.47, "lower_mark_eV": -3.8, "upper_mark_eV": -1.2}, "O 2p": {"electrons_per_atom": 4.9, "centre_eV": -1.47, "lower_mark_eV": -3.5, "upper_mark_eV": -0.4}}, "shares_within_0.3_eV_of_the_valence_band_top_percent": {"O 2p": 91, "La 5d": 2, "La 4f": 1, "the rest": 5}, "shares_within_0.3_eV_of_the_conduction_band_bottom_percent": {"In 5s": 27, "O 2p": 19, "In 5p": 6, "La 4f": 1, "La 5d": 1, "the rest": 47}, "shares_of_the_highest_filled_state_percent": {"O 2p": 92, "La 4f": 1, "La 5d": 1, "the rest": 6}, "shares_of_the_lowest_empty_state_percent": {"In 5s": 26, "O 2p": 17, "In 5p": 4, "the rest": 52}}, "ground_state": {"method": "r²SCAN", "program": "our DFT code", "energy_above_hull_meV_per_atom": 82, "magnetic_order": "none"}, "notes_on_the_results": {"notes": ["The rest of the states lies in shells that aren't named, such as most elements' outer s, or in no orbital, as between the atoms. At the conduction-band bottom it is so large that the named shells are a poor description. Most metals' empty p shells aren't projected on, so their neighbours' counts and shares take in part of that weight.", "The remaining notes are on the crystal's structure and ground state.", "The crystal lies 82 meV per atom above another structure of this formula, a measured one (COD 2013696) in space group Pnma."]}, "run_times": {"this_property": ["Our DFT code, r²SCAN single point with density of states (10 atoms, 120 k-points, 1,260-point k-mesh for the density of states): 23 s on 16 vCPUs (AMD EPYC)."]}}